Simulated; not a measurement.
{"formula": "Cs4ThNp3Se8", "space_group": "R-3m", "property": "Mössbauer parameters", "of": {"nucleus": "237Np"}, "method": {"name": "r²SCAN+rVV10", "program": "dft", "known_error": "In our tests its isomer shifts missed 6 measured ones by 6 mm/s on average, of a range of 92."}, "notes": ["The parameters are for atoms at rest. They are calculated with harder PAW data than usual. Velocities are for the γ ray of 59.54 keV. The coupling is eQVzz, for the ground level's tabulated quadrupole moment Q of +3886 mb (Stone, IAEA, INDC(NDS)-0833, 2021).", "The isomer shift is against NpAl₂, from the density at the nucleus by a straight line that is fitted to the measured shifts of 6 sites. So few sites, of which only one is in a metal, make the known error itself unsure. The one of Np(VI) was missed by 16 mm/s when it was left out of the fit. We haven't compared this nucleus's calculated couplings with measured ones.", "Spin–orbit coupling is left out, which can move the gradients at and beside Th and Np. In our tests it moved some heavy elements' by next to nothing, and Bi's in Bi₂Se₃ by over half.", "The gradients are those of the magnetic state, whose order, uneven filling of the orbitals or slight distortion can give a site a gradient or an asymmetry that the structure's symmetry forbids.", "The remaining notes are on the crystal's structure and ground state.", "A partly filled 5f shell has several states in r²SCAN, and a calculation can end in one that is up to 0.1 eV per atom above the lowest, with another gap and another ranking of the magnetic orders. In our tests, r²SCAN's volumes for metals with moments on uranium, plutonium or americium ran from 6% too small to 15% too large.", "The ground state's moments on neptunium are the spins alone, without the orbital moments that spin–orbit coupling brings. The real moments on neptunium, and their order, may be quite different, and in many such metals they vanish.", "r²SCAN+rVV10 can give a metal moments that are too large, or that the real one lacks, and can choose the wrong order."], "caution": "The crystal's structure or ground state is in some doubt; see the notes after the results.", "structure": {"cell": {"a": 8.633, "c": 25.072}, "sites": [["Cs", "3a", 0, 0, 0], ["Cs", "9e", 0.5, 0, 0], ["Th", "3b", 0, 0, 0.5], ["Np", "9d", 0.5, 0, 0.5], ["Se", "6c", 0, 0, 0.2304], ["Se", "18h", 0.1648, 0.8352, 0.5641]], "relaxed_in": "r²SCAN+rVV10", "starting_structure": "a calculated one from the Alexandria database"}, "values": {"sites": {"Np": {"isomer_shift_mm_per_s": 25, "quadrupole_coupling_mm_per_s": null}}}, "ground_state": {"method": "r²SCAN+rVV10", "program": "dft", "energy_above_hull_meV_per_atom": 0, "magnetic_order": "ferromagnetic"}, "notes_on_the_results": {"notes": ["At Np the calculation gives a quadrupole coupling eQVzz of +18.73 mm/s, from Vzz = +9.57 at 71° to its shortest bond (to Se) and η = 0.30, with Vzz in 10²¹ V/m².", "No quadrupole coupling is given as a value, since the f shell may be partly filled, and this calculation can't be relied on for which of its orbitals are filled.", "No hyperfine field is given, since at Np it usually comes mostly from the 5f electrons' orbital moment, which needs spin–orbit coupling.", "The remaining notes are on the crystal's structure and ground state.", "The ground state's Fermi level lies about 0.5 eV above a gap of about 0.6 eV, with 1 electron between them for every 16 atoms. DFT can miss strong correlation in the 5f bands of neptunium, so the real states at the Fermi level may be quite different.", "Spin–orbit coupling takes the ground state's density of states at the Fermi level from 0.34 to 0.41 per eV per atom."]}, "run_times": {"this_property": ["r²SCAN+rVV10 single point with electric field gradients, 2 runs (16 atoms, spin-polarised, 800 eV cutoff): 11 min (196 k-points) and 17 min (432 k-points) on 16 vCPUs (Intel Xeon)."]}}